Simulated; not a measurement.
{"formula": "WSe2", "space_group": "P6_3/mmc", "property": "point defect", "of": {"defect": "Na on W's site"}, "method": {"name": "HSE06 supercell at one k-point, with the atoms relaxed from where r²SCAN+rVV10 left them after a search in PBEsol, and corrected for its size, with r²SCAN+rVV10's changes of energy in a larger supercell of 114 atoms", "program": "VASP 6.6.1, with our DFT code for the band gap and the permittivities, and pydefect 0.10.1 for the correction", "known_error": "This sort of defect wasn't checked systematically, but donors' levels deeper than 0.1 eV were 0.3 eV from measured ones on average, and anion vacancies' 0.5 eV; those tests had no larger supercell and no relaxation in the hybrid. This method failed a later check on impurities of many sorts, though it would have passed without the cases in Ge. It missed 11 of 52 measured levels, and we allowed at most a fifth. With each missed one put at a band edge, it was off by 17% of the gap on average, and a guess of mid-gap by 24%. That leaves out 54 more, which it hadn't settled or hadn't been run for. Of the 33 in hosts other than Ge it missed 2, and was off by 9%, against that guess's 24%."}, "notes": ["Charges from +1 to −3 were calculated, in a supercell of 54 atoms whose images lie 9.9 Å apart. There, at one mean-value k-point, away from Γ, VASP relaxed 22 defect structures with PBEsol, and then, with r²SCAN+rVV10, the best at each charge that the defect held. A relaxation stops, often at its first step in the second functional, once it is predicted to gain under 4 meV more in the first or 8 meV in the second, and that gain is counted. One that runs out of steps may have up to 50 meV left. The size correction (after Kumagai and Oba) uses a static permittivity of 6.4 to 14.6 by axis.", "This Na has no valence electron left to give once the defect's charge is −3, so at −1 the further holes are on the host's atoms. Only the nearest neighbours are listed, so longer bonds may be left out.", "The remaining notes are on the crystal's structure and ground state.", "The gap in r²SCAN+rVV10 is typically 20 to 30% too narrow, by our tests."], "caution": "Some of these results are doubtful; see the notes after them.", "structure": {"cell": {"a": 3.3, "c": 13.149}, "sites": [["W", "2c", "1/3", "2/3", 0.25], ["Se", "4f", "1/3", "2/3", 0.6233]], "relaxed_in": "r²SCAN+rVV10", "starting_structure": "a measured one from the Crystallography Open Database"}, "values": {"host_band_gap_eV": 1.52, "stable_charges": [0, -1, -2], "transition_levels": [{"charges": "0/-1", "above_valence_band_eV": 0.48, "below_conduction_band_eV": 1.04}, {"charges": "-1/-2", "above_valence_band_eV": 0.97, "below_conduction_band_eV": 0.55}], "capture_of_a_carrier": {"charge_before": -2, "captures": "hole", "zero_phonon_line_eV": 0.97, "relaxation_energy_eV": 0.08, "mean_phonon_energy_meV": null, "huang_rhys_factor": null, "classical_barrier_to_nonradiative_capture_eV": null, "emission_peak_if_radiative_eV": 0.89, "emission_width_at_300_K_eV": 0.15}}, "ground_state": {"method": "r²SCAN+rVV10", "program": "our DFT code", "energy_above_hull_meV_per_atom": 0, "magnetic_order": "none"}, "notes_on_the_results": {"notes": ["VASP then relaxed the perfect cell and five of the defect's structures in HSE06, on the same lattice but without dispersion forces. The perfect cell's atoms moved by up to 0.02 Å, which gained 0.13 eV, and the defect's structures were given the same moves beforehand. The valence-band top is the perfect cell's highest level, moved by r²SCAN's step from its k-point to the true top. The gap of 1.52 eV is HSE06's by our DFT code on r²SCAN's structure, plus the 0.02 eV by which relaxing widened it at the cell's k-point. These values leave out spin–orbit coupling, which narrows the ground state's gap by 0.08 eV.", "With r²SCAN+rVV10, VASP also relaxed the states that are stable or nearly so in a larger supercell, of 114 atoms whose images lie 14.4 Å apart, and corrected them likewise. That changed their energies by −0.10 eV at +1, −0.19 eV at 0, −0.14 eV at −1, −0.26 eV at −2 and −0.14 eV at −3. HSE06 wasn't run in that cell, and its energies at those charges are given the same changes. A still larger cell might move a level by up to as much again, either way.", "As the Fermi level rises through the gap, the defect's charge goes from 0 to −1, then −2. (0/−1) lies 0.48 eV above the valence-band top and 1.04 eV below the conduction-band bottom. (−1/−2) lies 0.97 eV above the valence-band top and 0.55 eV below the conduction-band bottom. No positive state was found to be stable in the gap (though the crossing (+1/0) lies only 0.17 eV inside the valence band).", "Counting from the valence-band top, the study from r²SCAN+rVV10's energies, in HSE06's gap of 1.50 eV on r²SCAN's structure, has (0/−1) at 0.47 eV; (−1/−2) at 0.91 eV.", "At a charge of −2, with one unpaired electron and 81% of the atoms' spin on five W, it has 6 Se at 2.66 Å, where W had 6 Se at 2.52 Å. At a charge of −1, it has 6 Se at 2.64 to 2.68 Å, where W had 6 Se at 2.52 Å. At a charge of 0, with one unpaired electron and 63% of the atoms' spin on three W, it has 6 Se at 2.65 to 2.68 Å, where W had 6 Se at 2.52 Å.", "The defect's own relaxation in HSE06 gained 0.02 eV at +1, 0.02 eV at 0, 0.01 eV at −1, 0.01 eV at −2 and 0.01 eV at −3.", "At a charge of −2 the defect can capture a hole from the valence-band top, which frees 0.97 eV. The atoms then move, by 2.2 amu^½ Å in mass-weighted distance, and give 0.08 eV to phonons, so the emission peaks at 0.89 eV. They relax too little within the cell for the phonons' energy to be told from noise, but by a classical estimate the band is 0.15 eV wide at half its height at 300 K. As it came, that energy is 18 meV, for a Huang–Rhys factor of 4.5, which is only for information. The two states' parabolas cross 2.4 eV up, which is the classical barrier to capture without light. Any error in HSE06's gap passes into these energies. With so little relaxation the barrier can't be told from noise either. In our one test, HSE06 put the emission of C in GaN 0.6 eV too low.", "In r²SCAN another spin lay about as low at a charge of −1 and −2. The hybrid wasn't run with that spin, so such a charge may be more stable than it seems here.", "The functionals r²SCAN+rVV10, HSE06 and DD-RSH-CAM agree that this defect can turn negative (an acceptor level), and that it is stable at a charge of 0, −1 and −2. A level counts here however deep it is, and needn't dope the crystal. Of the levels that can be compared, (0/−1) differs most: r²SCAN+rVV10, HSE06 and DD-RSH-CAM put it 31%, 32% and 34% of the way up their gaps, and differ by 3% of the gap. These results aren't independent: each hybrid starts from r²SCAN+rVV10's structures and spins and tries no other charge, and r²SCAN+rVV10 takes HSE06's band edges.", "Across a series of dopants on W's site in this crystal, r²SCAN+rVV10, HSE06 and DD-RSH-CAM mostly agree on the trend of the levels that all three give as values. Among 15 dopants, 109 pairs of those levels have the same charges and lie at least 5% of the gap apart in some functional, and all three put 108 of these pairs in the same order. That leaves out any level that one of them doesn't settle, on which they may agree less. On whether a dopant can turn positive, negative, both or neither anywhere in the gap, they agree for 13 of the 15 whose stable charges all three give."]}, "run_times": {"this_property": ["Our DFT code, r²SCAN single point, 2 runs (6 atoms): 4 s (363 k-points) and 6 s (98 k-points) on 4 vCPUs.", "Our DFT code, r²SCAN single point with band energies, 3 runs (6 atoms): from 4 s (98 k-points, bands at 27 k-points) to 15 s (243 k-points, bands at 4 k-points) on 4 vCPUs, summing to 28 s.", "Our DFT code, HSE06 single point with band energies (6 atoms, 128 k-points, bands at 3 k-points): 21 s on 16 vCPUs (AMD EPYC).", "Our DFT code, r²SCAN DFPT Γ-point phonons, permittivity and Born charges with their ground state (6 atoms, 128 k-points, further k-points of its own for the field's response): 44 s on 4 vCPUs (AMD EPYC 9R45).", "pydefect, finite-size charge corrections, 45 runs: 2 to 4 s each on 4 vCPUs, summing to 1.7 min.", "Its runs, timed or not, include those on the perfect crystal, and the semilocal search for the defect's structures."]}}